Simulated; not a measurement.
{"formula": "Ti5Ta4W2", "space_group": "P-1", "property": "magnetic moments under pressure", "method": {"name": "r²SCAN, from cells of slightly less and more volume with the shape and atoms relaxed, at 0 K", "program": "dft", "known_error": "In our tests of r²SCAN on three strongly magnetic metals, the net moment's fall with pressure was within 12% of the measured one in two of them, but three times too small in YFe₂, and in 29 crystals whose d ln m/d ln V was 1 or more, another meta-GGA found no magnetic order in half, and typically differed by a factor of two in the rest."}, "notes": ["The values leave out spin–orbit coupling."], "caution": "The crystal's structure or ground state is in some doubt; see the notes after the results.", "structure": {"cell": {"a": 2.842, "b": 7.092, "c": 9.54, "alpha": 92.17, "beta": 95.62, "gamma": 98.17}, "sites": [["Ti", "1a", 0, 0, 0], ["Ti", "2i", 0.0274, 0.8125, 0.4435], ["Ti", "2i", 0.4769, 0.0799, 0.2745], ["Ta", "2i", 0.2108, 0.6378, 0.9113], ["Ta", "2i", 0.2874, 0.4594, 0.3612], ["W", "2i", 0.3754, 0.2748, 0.8217]], "relaxed_in": "r²SCAN", "starting_structure": "a calculated one from the Alexandria database"}, "values": {"log_moment_slope_with_log_volume": 9.88, "hydrostatic_bulk_modulus_GPa": 157}, "ground_state": {"method": "r²SCAN", "program": "dft", "energy_above_hull_meV_per_atom": 80, "magnetic_order": "antiferromagnetic"}, "notes_on_the_results": {"notes": ["With 2% less and more volume (steps of 0.02 in ln V), and the shape and atoms relaxed, in the same magnetic order, the pressure changes by +3.27 and −3.03 GPa, which is a bulk modulus of 157 GPa. Each 1% of volume changes a by 0.47%, b by 0.31% and c by 0.24%, and the angles too.", "The integral of the spin density's size, which is 0.27 μB per atom, changes by −21.86% when squeezed and by +17.66% when stretched, so d ln m/d ln V is 9.88.", "The remaining notes are on the crystal's structure and ground state.", "DFT often gives a metal weak moments that the real one lacks, so this one's may not be real."]}, "run_times": {"this_property": ["r²SCAN relaxation in a fixed cell, 13 runs (22 atoms, 256 k-points, spin-polarised): from 2.0 min (3 steps) to 5.2 min (5 steps) on 16 vCPUs (Intel Xeon), summing to 46 min."]}}